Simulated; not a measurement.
{"formula": "Sc6AsP2Te3", "space_group": "C2/m", "property": "optical response and colour of a metal", "method": {"name": "r²SCAN", "program": "dft", "known_error": "In our tests on 21 metals, its reflectance near 633 nm missed the measured one by 4 percentage points in the median, but by 19 to 28 in copper, TiN and AuAl₂, and in an earlier test by 38 in VN."}, "notes": ["The spectrum is that of independent particles, without local fields or spin–orbit coupling. The free electrons' damping isn't calculated, but taken as 0.1 eV. The transitions between bands are smeared by 0.1 eV, and their lifetimes, which would smooth peaks and dips, are left out.", "A reflectance is a flat surface's at normal incidence, and the colour is that of its mirror reflection in daylight. They and ε are means over polarisations. The film is free-standing and has that mean ε, and the sunlight is AM1.5G. The sphere is far smaller than the wavelength, and a value for a range is a mean over photon energy. The dip is the lowest clear local minimum from 390 to 750 nm, and its place is only rough.", "The lowest plasmon is taken as the first energy at which ε₁ rises through zero with an ε₂ under 2, or under 5 if that zero is sharp. The strongest peak of energy loss can lie far higher. Over 8 eV ε₁ often grazes zero, so the plasmon can be many eV wide, and another zero could have counted. Its energy hasn't been tested against measurement."], "values": {"unscreened_plasma_energy_of_free_electrons_eV": 3.62, "least_unscreened_plasma_energy_over_polarisations_eV": 2.23, "polarisation_of_plasmon_and_onset": "in the direction in which the crystal conducts best", "lowest_plasmon_eV": 17.16, "interband_onset_eV": null, "reflectance_percent": {"450 nm": 33, "550 nm": 33, "633 nm": 34, "650 nm": 35}, "permittivity_at_633_nm": {"ε1": 6.3, "ε2": 9.4}, "dip_in_reflectance": {"wavelength_nm": 480, "reflectance_percent": 31}, "interband_ε2": {"0.5 eV": 3.4, "0.75 eV": 3.8, "1 eV": 2.3, "1.25 eV": 4.0, "1.5 eV": 7.9, "2 eV": 9.0, "3 eV": 9.2, "5 eV": 9.0}, "colour_CIELAB": {"L*": 64, "a*": 2, "b*": 0, "C*": 2}, "sunlight_absorbed_by_an_opaque_piece_percent": 61, "daylight_through_a_10_nm_film_percent": 44, "width_of_hyperbolic_range_eV": 0.4, "absorption_of_a_small_sphere_in_water_um2_per_um3": {"400 to 700 nm": 12, "700 to 1350 nm": 9.3}, "mean_interband_ε2_from_800_to_2500_nm": 4.2}, "structure": {"cell": {"a": 6.804, "b": 11.791, "c": 7.031, "beta": 108.79}, "sites": [["Sc", "4i", 0.2714, 0, 0.7923], ["Sc", "8j", 0.2399, 0.1703, 0.2088], ["As", "2a", 0, 0, 0], ["P", "4g", 0, 0.3331, 0], ["Te", "2d", 0, 0.5, 0.5], ["Te", "4h", 0, 0.1649, 0.5]], "relaxed_in": "r²SCAN", "starting_structure": "a calculated one from the Alexandria database"}, "ground_state": {"method": "r²SCAN", "program": "dft", "energy_above_hull_meV_per_atom": 37, "magnetic_order": "none"}, "notes_on_the_results": {"notes": ["The free electrons' plasma energy is 3.62 eV (4.2 along a, 4.1 along b and 2.2 perpendicular to the ab plane). The plasmon is given for light polarised in the direction in which the crystal conducts best. That polarisation's ε₁ first rises through zero at 1.16 eV, but with an ε₂ of 4.7 that is too damped to count as a plasmon. With such a loss a zero counts only if its width is under a fifth of its energy, and this one's width is 0.35 eV. The lowest zero that is sharp, or has little loss, is the plasmon at 17.16 eV.", "Up to 8 eV, the mean ε₂ of the transitions between bands has local peaks of 11 at 1.7 eV, 12 at 4.0 eV and 7.3 at 6.9 eV. For light polarised in the direction in which the crystal conducts best, the ε₂ of the transitions between bands is already over 1 at 0.3 eV, the lowest energy that is looked at, so no onset is given. A clear window, in which it stays under 1 just above the plasmon, is looked for only where the plasmon lies under 5 eV.", "At 633 nm, by axis, ε is 5.6 + 7.3i along b, 5.7 + 7.3i along a and 7.6 + 14i perpendicular to the ab plane. Depending on the polarisation, the reflectance runs from 30 to 42%, a contrast of 12 points.", "Between 0.5 and 5 eV, a small sphere of it in water absorbs with its most prominent peak at 1.06 eV, where its cross-section for each volume is 17 μm² per μm³ and ε is −3.1 + 4.3i for the polarisation that absorbs most. By 5 eV that cross-section has risen further, to 51. The sphere's plasmon needs ε₁ near −3.5 and a small ε₂.", "From 0.62 eV to 1.02 eV the crystal is hyperbolic: ε₁ is negative for one polarisation and positive for another, and in both larger in size than ε₂. The loss matters least at 0.69 eV, where ε is −24 + 11i along b and 5.6 + 2.4i perpendicular to the ab plane. Its lower end is set by the positive ε₁, and just beyond it ε is 2.5 + 3.0i perpendicular to the ab plane. Its upper end is set by the negative ε₁, and just beyond it ε is −4.3 + 4.4i along b."]}, "run_times": {"this_property": ["r²SCAN single point with independent-particle optics (12 atoms, 240 k-points, 120-point k-mesh for the optics, 177 bands, k·p interpolation between the k-points): 70 s on 16 vCPUs (AMD EPYC)."]}}